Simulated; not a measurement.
{"formula": "K3Y2ScO6", "space_group": "C2/m", "property": "electric field gradients and quadrupole couplings", "method": {"name": "r²SCAN", "program": "dft", "known_error": "In our tests on 74 crystals, 83 quadrupole couplings of various elements lay typically 10% from the measured ones, and within 25% four times in five, though small ones can be far off."}, "notes": ["The gradients are for atoms at rest. Vzz is the tensor's principal value of largest size. A coupling is the size of eQVzz/h, for the isotope's tabulated quadrupole moment Q (Stone, IAEA, INDC(NDS)-0833, 2021). A site's number counts its element's sites in the structure's order.", "The remaining notes are on the crystal's structure and ground state.", "The gap in r²SCAN is typically 20 to 30% too narrow, by our tests."], "values": {"sites": {"K1": {"Vzz_1e21_V_per_m2": -5.0, "asymmetry": 0.03, "isotope": "39K", "quadrupole_coupling_size_MHz": 7.29, "highest_NQR_line_MHz": 3.65}, "K2": {"Vzz_1e21_V_per_m2": -4.86, "asymmetry": 0.01, "isotope": "39K", "quadrupole_coupling_size_MHz": 7.09, "highest_NQR_line_MHz": 3.54}, "Y": {"Vzz_1e21_V_per_m2": 9.46, "asymmetry": 0.01}, "Sc": {"Vzz_1e21_V_per_m2": 2.32, "asymmetry": 0.03, "Vzz_axis": "at 59° to its shortest bond (to O)", "isotope": "45Sc", "quadrupole_coupling_size_MHz": 12.3, "highest_NQR_line_MHz": 2.64}, "O1": {"Vzz_1e21_V_per_m2": 1.06, "asymmetry": 0.17, "isotope": "17O", "quadrupole_coupling_size_MHz": 0.658, "highest_NQR_line_MHz": 0.196}, "O2": {"Vzz_1e21_V_per_m2": 1.09, "asymmetry": 0.22, "isotope": "17O", "quadrupole_coupling_size_MHz": 0.672, "highest_NQR_line_MHz": 0.2}}}, "structure": {"cell": {"a": 5.848, "b": 10.13, "c": 6.467, "beta": 107.52}, "sites": [["K", "2a", 0, 0, 0], ["K", "4g", 0, 0.3357, 0], ["Y", "4h", 0, 0.1668, 0.5], ["Sc", "2d", 0, 0.5, 0.5], ["O", "4i", 0.2421, 0, 0.6829], ["O", "8j", 0.2204, 0.3406, 0.6834]], "relaxed_in": "r²SCAN", "starting_structure": "a calculated one from the Alexandria database"}, "ground_state": {"method": "r²SCAN", "program": "dft", "energy_above_hull_meV_per_atom": 13, "magnetic_order": "none"}, "run_times": {"this_property": ["r²SCAN single point with electric field gradients (12 atoms, 245 k-points): 20 s on 4 vCPUs (Intel Xeon)."]}}